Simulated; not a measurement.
{"formula": "Hf2IrGa2", "space_group": "P4/mnc", "property": "relaxed structure and formation energy", "method": {"name": "r²SCAN", "program": "dft", "known_error": "On alloys and other crystals with few anions or none in our tests, it missed measured formation enthalpies by 0.05 eV per atom and volumes by 1.5% on average. Its competing phases and elements may have used any of our builds. Put on one zero, their energies agreed within 0.13 meV per atom in nine of ten, but about one magnetic run in fifty ended in another state."}, "notes": ["The values with spin–orbit coupling rest on a further run, with no atom moved. All the others leave it out.", "The hull is built from a list of measured and predicted phases of these elements, in the same method. Most of those were relaxed by a learned potential and then loosely by DFT, which in a few left the potential's cell as it was.", "In our tests the cohesive energies of 22 transition metals missed by 0.4 eV per atom on average, and a compound carries its elements' errors in proportion.", "The states at the Fermi level are averaged over about 0.1 eV.", "The formation energy is relative to hcp Hf, fcc Ir and α-Ga.", "Our list of phases has no other structure of this formula, so none was compared."], "values": {"formation_energy_eV_per_atom": -0.777, "energy_above_hull_meV_per_atom": 19, "cohesive_energy_eV_per_atom": 5.88, "band_gap_eV": 0.0, "states_at_fermi_level_per_eV_per_atom": 0.13, "unenhanced_sommerfeld_coefficient_mJ_per_K2_per_mol_of_atoms": 0.3, "density_g_per_cm3": 13.39, "volume_Å3_per_atom": 17.08, "magnetic_order": "none", "formation_energy_with_spin_orbit_eV_per_atom": -0.781, "band_gap_with_spin_orbit_eV": 0.0, "states_at_fermi_level_with_spin_orbit_per_eV_per_atom": 0.13, "dimensions_of_bonding": 3, "is_polar": false, "nearest_neighbours_Å": {"Ga–Ga": 2.48, "Ir–Ga": 2.59, "Hf–Ga": 2.68}, "neighbours": {"Hf": "6 Ga (2 at 2.68, 2 at 2.82 and 2 at 2.84 Å), 4 Ir (2 at 2.93 and 2 at 3.37 Å) and 5 Hf (1 at 3.20, 2 at 3.41 and 2 at 3.46 Å)", "Ir": "4 Ga at 2.59 Å, 8 Hf (4 at 2.93 and 4 at 3.37 Å) and 1 Ir at 3.21 Å", "Ga": "1 Ga at 2.48 Å, 2 Ir at 2.59 Å and 6 Hf (2 at 2.68, 2 at 2.82 and 2 at 2.84 Å)"}, "lowest_mixture_of_other_formulas": [{"formula": "HfIrGa", "space_group": "P-62m", "share_of_atoms": 0.6, "formation_energy_eV_per_atom": -0.924, "structure_is_by_analogy": true}, {"formula": "HfGa", "space_group": "I4_1/amd", "share_of_atoms": 0.4, "formation_energy_eV_per_atom": -0.604, "structure_is_by_analogy": true}], "energy_above_that_mixture_meV_per_atom": 19}, "structure": {"cell": {"a": 6.567, "c": 7.92}, "sites": [["Hf", "8h", 0.1702, 0.3258, 0], ["Ir", "4e", 0, 0, 0.2972], ["Ga", "8g", 0.1333, 0.6333, 0.25]], "relaxed_in": "r²SCAN", "before_relaxation": {"source": "a calculated one from the Alexandria database", "space_group": "P4/mnc", "cell": {"a": 6.612, "c": 7.971}, "sites": [["Hf", "8h", 0.1701, 0.3263, 0], ["Ir", "4e", 0, 0, 0.2987], ["Ga", "8g", 0.1336, 0.6336, 0.25]]}}, "notes_on_the_results": {"notes": ["DFT reaches this structure both by itself and after a learned potential has taken the relaxation's first steps. No distortion of lower symmetry was looked for, except any that an order of spins or orbitals brings, so the crystal may be unstable against one.", "The HfGa in the mixture lies 29 meV per atom below a measured form, which is in space group Pbcm (COD 1522450).", "No lower state came from starting with parallel spins.", "It has no gap, as the valence and conduction bands overlap, by at least 0.47 eV.", "With spin–orbit coupling it has no gap, as the valence and conduction bands overlap by at least 0.31 eV. Without it there is none, as they overlap by at least 0.47 eV. The two overlaps come from different k-points, so a change in them needn't all be the coupling's."]}, "run_times": {"relaxation_and_ground_state": ["The learned potential PET-MAD, first guess at the structure, which DFT may not use (20 atoms): 10 s on 4 vCPUs (Intel Xeon).", "r²SCAN single point, 6 runs (20 atoms): from 20 s (96 k-points, light settings) to 38 s (96 k-points, spin-polarised, light settings) on 4 vCPUs (Intel Xeon), summing to 3.0 min.", "r²SCAN single point (20 atoms, 256 k-points): 22 s on 16 vCPUs (Intel Xeon).", "r²SCAN relaxation (20 atoms, 108 k-points, 8 steps): 38 s on 16 vCPUs (Intel Xeon).", "r²SCAN relaxation (20 atoms, 36 k-points, 4 steps): 23 s on 4 vCPUs (Intel Xeon).", "r²SCAN single point with band energies, 4 runs (20 atoms, 150 k-points): from 26 s (bands at 16 k-points) to 44 s (bands at 230 k-points) on 16 vCPUs (Intel Xeon), summing to 2.1 min.", "r²SCAN single point with density of states (20 atoms, 64 k-points, 512-point k-mesh for the density of states): 15 s on 16 vCPUs (Intel Xeon).", "r²SCAN+SOC single point with density of states (20 atoms, 64 k-points, 512-point k-mesh for the density of states): 1.8 min on 16 vCPUs (Intel Xeon).", "r²SCAN+SOC single point with band energies (20 atoms, 64 k-points, bands at 11 k-points): 25 s on 16 vCPUs (AMD EPYC).", "Together these used 1.7 vCPU-hours."]}}